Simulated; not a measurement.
{"formula": "SrLuCuS3", "space_group": "Cmcm", "property": "Seebeck coefficient against doping and temperature", "of": {"carriers": "electrons"}, "method": {"name": "Boltzmann equation at a constant relaxation time, on r²SCAN's bands with spin–orbit coupling", "program": "The DFT code and BoltzTraP2 26.3.1", "known_error": "In our only tests with gaps over 1 eV in r²SCAN, on three oxides and TiCoSb, whose gaps reach 2.2 eV, it fell short of all 14 measured coefficients, typically by a third. Our checks add no k-points between the lines that a note describes, so a value can occasionally be off by several times what they show, above all where many bands cross near an edge, as in a supercell."}, "notes": ["Each mass is that of one parabolic band with as many electrons and the same conductivity or Seebeck coefficient.", "The values without an axis are for grains of all orientations side by side.", "While one sign of carrier conducts, the coefficient depends on how the relaxation time changes with energy, and not on its length. The second set of values has scattering in proportion to the density of states, which in doped crystals missed measurements by more, nearly always falling short, and sometimes had the wrong sign.", "The highest power factor is sought among the dopings of 10¹⁷ to 10²¹ per cm³ that give the coefficient the carriers' own sign, and leave the Fermi level within 0.5 eV of the gap.", "Doping only moves the Fermi level in the static crystal's bands, which is crude at 10²¹ per cm³. Phonon drag and polarons are left out, and whether the crystal can be so doped or so heated isn't calculated.", "The remaining notes are on the crystal's structure and ground state.", "r²SCAN puts Cu's and Ag's filled d levels too high, so such a compound's gap is typically 0.6 to 1.1 eV too narrow, and can close."], "caution": "Some of these results are doubtful; see the notes after them.", "values": {"net_doping_per_cm3": [1e+18, 1e+19, 1e+20, 1e+21], "seebeck_coefficient_microvolt_per_K": {"300 K": [-437, -244, -87, null], "600 K": [-528, -332, -151, -42], "900 K": [-582, -385, -197, -62]}, "seebeck_coefficient_with_scattering_by_density_of_states_microvolt_per_K": {"300 K": [-392, -202, -59, null], "600 K": [-480, -285, -111, -14], "900 K": [-532, -335, -150, -25]}, "seebeck_coefficient_by_axis_microvolt_per_K": {"a": {"300 K": [-438, -245, -87, null], "600 K": [-529, -333, -152, -48], "900 K": [-585, -388, -200, -70]}, "b": {"300 K": [-439, -246, -87, null], "600 K": [-529, -332, -150, -30], "900 K": [-580, -383, -193, -43]}, "c": {"300 K": [-434, -241, -84, null], "600 K": [-524, -328, -148, -38], "900 K": [-578, -380, -193, -56]}}, "conductivity_over_relaxation_time_1e18_per_ohm_m_s": {"300 K": [0.048, 0.48, 4.7, null], "600 K": [0.047, 0.47, 4.6, 40], "900 K": [0.046, 0.46, 4.5, 39]}, "conductivity_over_relaxation_time_by_axis_1e18_per_ohm_m_s": {"a": {"300 K": [0.08, 0.8, 7.8, null], "600 K": [0.079, 0.78, 7.7, 72], "900 K": [0.077, 0.77, 7.7, 71]}, "b": {"300 K": [0.034, 0.34, 3.4, null], "600 K": [0.034, 0.34, 3.4, 26], "900 K": [0.033, 0.33, 3.3, 25]}, "c": {"300 K": [0.029, 0.29, 2.7, null], "600 K": [0.028, 0.28, 2.7, 21], "900 K": [0.027, 0.26, 2.6, 21]}}, "undoped_seebeck_coefficient_microvolt_per_K": {"900 K": -394}, "undoped_seebeck_coefficient_with_scattering_by_density_of_states_microvolt_per_K": {"900 K": -804}, "undoped_seebeck_coefficient_by_axis_microvolt_per_K": {"a": {"900 K": -442}, "b": {"900 K": -594}, "c": {"900 K": -104}}, "undoped_conductivity_over_relaxation_time_1e18_per_ohm_m_s": {"900 K": 0.00044}, "undoped_conductivity_over_relaxation_time_by_axis_1e18_per_ohm_m_s": {"a": {"900 K": 0.00073}, "b": {"900 K": 0.00029}, "c": {"900 K": 0.00032}}, "undoped_carriers_of_each_sign_per_cm3": {"900 K": 7000000000000000.0}, "fermi_level_above_the_conduction_band_bottom_eV": {"300 K": [-0.07, 0.0, 0.11, null], "600 K": [-0.19, -0.06, 0.09, 0.5], "900 K": [-0.33, -0.15, 0.06, 0.49]}, "conductivity_mass_in_electron_masses": {"300 K": [0.59, 0.59, 0.6, null], "600 K": [0.6, 0.6, 0.61, 0.71], "900 K": [0.62, 0.62, 0.63, 0.72]}, "seebeck_mass_in_electron_masses": {"300 K": [0.65, 0.65, 0.66, null], "600 K": [0.66, 0.66, 0.66, 0.71], "900 K": [0.66, 0.67, 0.67, 0.7]}, "highest_power_factor_over_relaxation_time_1e10_W_per_m_K2_s": {"300 K": 3.7, "600 K": 11, "900 K": 19}, "doping_at_that_power_factor_per_cm3": {"300 K": 5e+19, "600 K": 1e+20, "900 K": 3e+20}, "seebeck_coefficient_at_that_power_factor_microvolt_per_K": {"300 K": -128, "600 K": -131, "900 K": -132}, "gap_of_these_bands_eV": 1.55}, "structure": {"cell": {"a": 3.889, "b": 12.977, "c": 10.01}, "sites": [["Sr", "4c", 0, 0.2518, 0.25], ["Lu", "4a", 0, 0, 0], ["Cu", "4c", 0, 0.5283, 0.25], ["S", "4c", 0, 0.9256, 0.25], ["S", "8f", 0, 0.3653, 0.5648]], "relaxed_in": "r²SCAN", "starting_structure": "a measured one from the Crystallography Open Database"}, "ground_state": {"method": "r²SCAN", "program": "dft", "energy_above_hull_meV_per_atom": 0, "magnetic_order": "none"}, "notes_on_the_results": {"notes": ["The bands have a gap of 1.55 eV, against a gap of 1.55 eV without spin–orbit coupling.", "Within 0.3 eV of their bottom, the conduction bands have minima at the zone-boundary point k = (0, 1, 0) (one valley). Here k is in the reciprocal axes of the conventional cell. Valleys with a barrier of under 15 meV between them count as one. Where two bands cross, the interpolation can make the crossing look like a valley.", "The sums count the calculated bands' states within 1.2 eV of the band edges, with BoltzTraP2's limit on the Fermi function's argument (fd._FD_XMAX) set to 60. For the second set, our script finds the mean squared velocity at each energy in bins of 0.005 meV, on up to eight randomly shifted k-meshes.", "BoltzTraP2 interpolated the bands from 738 k-points that symmetry leaves distinct, and misses further points near the edges by about 1 meV. The crystal's lattice planes lie up to 10.0 Å apart, so each k-point near a band edge was put on a line of 16 across the zone, at right angles to those planes. As a check, the sums were repeated with lines of half as many, and with a Fourier series that is smoother from one line to the next, each time with other random shifts. That changes the given tables of Seebeck coefficients and conductivities by 2% or less, with a coefficient's size taken as at least 86 μV/K and at most 500.", "The undoped values hang on the gap, and the coefficient above all on the assumption that electrons and holes have the same relaxation time. At 900 K they hold only for a perfect crystal, since a real one's defects can outnumber so few carriers. At 300 and 600 K so few carriers cross the gap that they aren't given.", "A null Seebeck coefficient at one doping is where the Fermi level would lie over 0.5 eV beyond the gap, which wasn't calculated.", "The remaining notes are on the crystal's structure and ground state.", "An estimate puts this formula's other structure higher. It rests on a stored DFT result in the DFT code's r²SCAN+rVV10, shifted by a fit to the scale of the DFT code's r²SCAN. Only the shift depends on a structure that a learned potential relaxed."]}, "run_times": {"this_property": ["r²SCAN+SOC single point with band energies, 3 runs (12 atoms, 48 k-points): from 20 s (bands at 42 k-points) to 42 s (bands at 96 k-points) on 16 vCPUs (AMD EPYC), summing to 87 s.", "r²SCAN+SOC single point with band energies, 3 runs (12 atoms, 48 k-points): from 57 s to 80 s (both of those: bands at 193 k-points) on 16 vCPUs (Intel Xeon), summing to 3.4 min.", "BoltzTraP2, band interpolation and Boltzmann transport, 3 runs (12 atoms, 9 bands): from 8 s (391 irreducible k-points) to 11 s (738 irreducible k-points) on 4 vCPUs (AMD EPYC), summing to 30 s.", "BoltzTraP2, band interpolation and search for valleys (12 atoms, 9 bands, 166 irreducible k-points): 2 s on 4 vCPUs (AMD EPYC).", "Together these used 80 vCPU-minutes."]}}